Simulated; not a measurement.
{"formula": "ScCuAgGa", "space_group": "F-43m", "property": "orbital make-up of the electronic states", "method": {"name": "r²SCAN, with Löwdin's projections of the states", "program": "our DFT code", "known_error": "In our tests on 61 crystals, our DFT code and VASP agreed within 0.05 eV on a centre and 1 point on a share nine times in ten, but another choice of orbitals often changes a share by 10 to 60% of itself, and typically moves a centre by 0.1 eV, or by 0.3 for an early metal's d and 0.7 for a metal's p."}, "notes": ["Our DFT code projects the states on free atoms' orbitals, made orthogonal by Löwdin's method, and our own script averages over energy, so counts and shares are approximate.", "A shell's centre is the mean energy of the middle 80% of its filled states, over all its element's atoms, and its marks are the means around their 10% and 90% points. Its count includes its share of the bonds, so a formally empty shell has one too.", "Energies are from the Fermi level, and states are counted down to −12 eV, or −17 for Sc 3d, Ga 4s and Ga 4p. A shell may have gaps between its marks, so its centre is a mean and needn't be a level. Weight in a distant band can pull a mark far out, and the centre too.", "Densities of states are of both spins, and are converged to about 5%, except beside narrow peaks and in dips. Those at the Fermi level are averaged over about 0.1 eV, so beside a steep edge they take in its tail.", "The rest of the states lies in shells that aren't named, such as most elements' outer s, or in no orbital, as between the atoms. Most metals' empty p shells aren't projected on, so their neighbours' counts and shares take in part of that weight.", "The d shell of Sc is wide enough to take in part of the neighbours' states, so its weight in the filled states and at the Fermi level can be too high."], "values": {"filled_shells": {"Sc 3d": {"electrons_per_atom": 2.0, "centre_eV": -2.19, "lower_mark_eV": -6.2, "upper_mark_eV": -0.3}, "Cu 3d": {"electrons_per_atom": 9.7, "centre_eV": -3.21, "lower_mark_eV": -3.8, "upper_mark_eV": -2.5}, "Ag 4d": {"electrons_per_atom": 9.7, "centre_eV": -5.72, "lower_mark_eV": -6.3, "upper_mark_eV": -4.5}, "Ga 4s": {"electrons_per_atom": 1.3, "centre_eV": -6.89, "lower_mark_eV": -8.6, "upper_mark_eV": -2.3}, "Ga 4p": {"electrons_per_atom": 2.9, "centre_eV": -2.91, "lower_mark_eV": -6.1, "upper_mark_eV": -0.6}}, "states_at_the_fermi_level_per_eV_per_atom": 0.34, "mean_states_per_eV_per_atom_in_ranges_from_the_fermi_level": {"−1.5 to 0 eV": 0.45, "−0.3 to 0 eV": 0.38, "0 to 0.3 eV": 0.28, "0 to 1.5 eV": 0.3}, "shares_at_the_fermi_level_percent": {"Sc 3d": 54, "Ga 4p": 20, "Cu 3d": 7, "Ag 4d": 4, "Ga 4s": 2, "the rest": 14}, "states_at_the_fermi_level_per_eV_per_atom_of_its_element": {"Sc 3d": 0.73, "Cu 3d": 0.089, "Ag 4d": 0.054, "Ga 4s": 0.021, "Ga 4p": 0.28}}, "structure": {"cell": {"a": 6.357}, "sites": [["Sc", "4a", 0, 0, 0], ["Cu", "4c", 0.25, 0.25, 0.25], ["Ag", "4d", 0.75, 0.75, 0.75], ["Ga", "4b", 0.5, 0.5, 0.5]], "relaxed_in": "r²SCAN", "starting_structure": "a calculated one from the Open Quantum Materials Database"}, "ground_state": {"method": "r²SCAN", "program": "our DFT code", "energy_above_hull_meV_per_atom": 116, "magnetic_order": "none"}, "notes_on_the_results": {"notes": ["Within 1.5 eV of the Fermi level the density of states, per eV and atom and averaged over about 0.1 eV, is highest (0.50) at −0.45 eV. Within 1.5 eV of the Fermi level it is lowest (0.21) at +0.50 eV."]}, "run_times": {"this_property": ["Our DFT code, r²SCAN single point with density of states (4 atoms, 10×10×10 k-mesh, 18×18×18 k-mesh for the density of states): 21 s on 4 vCPUs (AMD EPYC)."]}}